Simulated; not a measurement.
{"formula": "Ba2Au", "space_group": "Pbca", "property": "electric field gradients and quadrupole couplings", "method": {"name": "r²SCAN", "program": "dft", "known_error": "In our tests on 74 crystals, none a known magnet or with a U, 83 quadrupole couplings lay typically 10% from the measured ones, but small ones can be far off, and in four salts with nearly degenerate d orbitals Fe's Mössbauer splittings were mostly 1.6 to 3 times too large."}, "notes": ["The gradients are for atoms at rest. Vzz is the tensor's principal value of largest size. A coupling is the size of eQVzz/h, for the isotope's tabulated quadrupole moment Q (Stone, IAEA, INDC(NDS)-0833, 2021). A site's number counts its element's sites in the structure's order. The gradients are calculated with harder PAW data than usual, which can change the gradients at elements other than Au by about a tenth.", "Spin–orbit coupling is left out, which can move the gradients at and beside Au. In our tests it moved some heavy elements' by next to nothing, and Bi's in Bi₂Se₃ by over half.", "The gradients are those of the magnetic state, whose order, uneven filling of the orbitals or slight distortion can give a site a gradient or an asymmetry that the structure's symmetry forbids. Where it makes a site's atoms differ, the largest is given. An NQR line leaves out the hyperfine field of that order, which would split it."], "caution": "Some of these results are doubtful; see the notes after them.", "structure": {"cell": {"a": 8.063, "b": 15.909, "c": 8.293}, "sites": [["Ba", "8c", 0.0838, 0.2168, 0.2367], ["Ba", "8c", 0.2261, 0.041, 0.6251], ["Au", "8c", 0.1445, 0.6454, 0.9524]], "relaxed_in": "r²SCAN", "starting_structure": "a guess, made by putting other elements into another crystal's structure, and relaxing or resizing it with learned potentials"}, "values": {"sites": {"Ba1": {"Vzz_1e21_V_per_m2": 3.16, "asymmetry": 0.79, "isotope": "137Ba", "quadrupole_coupling_size_MHz": 18.0, "highest_NQR_line_MHz": 9.91}, "Ba2": {"Vzz_1e21_V_per_m2": -6.27, "asymmetry": 0.74, "isotope": "137Ba", "quadrupole_coupling_size_MHz": 35.8, "highest_NQR_line_MHz": 19.5}}}, "ground_state": {"method": "r²SCAN", "program": "dft", "energy_above_hull_meV_per_atom": 8, "magnetic_order": "ferromagnetic", "kind_of_order_is_decided_in_this_method": false}, "notes_on_the_results": {"notes": ["By Löwdin's projections, Au's d orbitals hold 9.70 electrons, and dxy + dx²−y² − (dxz + dyz)/2 − dz² is −0.01, with z along the axis of Vzz. These counts move charge from anions to cations, so they compare only between sites with like neighbours, and to about 0.03 electron. A positive imbalance makes Vzz more positive, but uneven p orbitals, which aren't counted, often outweigh it.", "At Ba1 and Ba2, a coarser mesh of k-points may change the gradient by up to a quarter, or by 0.04 × 10²¹ V/m² where it is small.", "The remaining notes are on the crystal's structure and ground state.", "The crystal lies 8 meV per atom above another structure of this formula, one from Alexandria in space group Fd-3m.", "The magnetic order is undecided, since a rougher run with opposed spins, which are slight within the atomic spheres, ended near or below parallel spins and wasn't followed up. DFT often gives a metal weak moments that the real one lacks, so this one's may not be real."]}, "run_times": {"this_property": ["r²SCAN single point with electric field gradients (24 atoms, 180 k-points, spin-polarised, 800 eV cutoff): 6.9 min on 32 vCPUs (AMD EPYC).", "r²SCAN single point with electric field gradients (24 atoms, 90 k-points, spin-polarised, 800 eV cutoff): 15 min on 16 vCPUs (Intel Xeon).", "r²SCAN single point (24 atoms, 90 k-points, spin-polarised): 4.6 min on 16 vCPUs (AMD EPYC).", "Together these used 9.0 vCPU-hours."]}}